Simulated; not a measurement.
{"formula": "Na5ReO6", "space_group": "C2/m", "property": "lattice thermal conductivity", "of": {"temperature_K": 600}, "method": {"name": "the phonons' Boltzmann equation with three-phonon, four-phonon and isotope scattering, and wave-like tunnelling between branches, on forces from r²SCAN", "program": "The DFT code, phono3py 4.13 and FourPhonon 1.3, with our own scripts for the force constants", "known_error": "In our tests near 300 K, some in PBEsol, crystals that were too anharmonic for this method or had imaginary modes came out at 0.3 to 4 times the measured value."}, "notes": ["The crystal is taken as perfectly ordered, and any mixing of its elements on one kind of site, as in a solid solution, would usually lower the conductivity, and greatly if their masses differ widely.", "An element's sites are numbered in the order in which the structure lists them.", "Wavevectors q are in the reciprocal axes of the conventional cell. After ≡ comes the shortest equivalent one.", "The values leave out spin–orbit coupling.", "The remaining notes are on the crystal's structure and ground state.", "The gap in r²SCAN is typically 20 to 30% too narrow, by our tests."], "caution": "Some of these results are doubtful; see the notes after them.", "structure": {"cell": {"a": 5.639, "b": 9.668, "c": 5.564, "beta": 110.62}, "sites": [["Na", "2a", 0, 0, 0], ["Na", "4g", 0, 0.3271, 0], ["Na", "4h", 0, 0.1662, 0.5], ["Re", "2d", 0, 0.5, 0.5], ["O", "4i", 0.2968, 0, 0.7045], ["O", "8j", 0.2088, 0.3613, 0.7136]], "relaxed_in": "r²SCAN", "starting_structure": "a calculated one from the Materials Project"}, "values": {"conductivity_W_per_m_K": null}, "ground_state": {"method": "r²SCAN", "program": "dft", "energy_above_hull_meV_per_atom": 0, "magnetic_order": "none"}, "notes_on_the_results": {"notes": ["The conductivity isn't settled, since at 600 K the calculated widths of its phonons are on average 9.2% of their frequencies, and we trust this perturbation theory only up to 8%. Without four-phonon scattering, whose calculated rates are unsure once they are so high, the mean width would be 4.7%. The fitted force constants give no imaginary phonon.", "The solution itself came to 1.62 W/(m K), as a mean over directions. That and the figures below may be far off, and count as no values. In our tests, crystals that were too anharmonic mostly came out at 0.4 to 0.9 times their measured conductivities, but CuI at 4 times. The force constants were fitted to the forces in 118 randomly displaced supercells, with Born charges found by perturbation theory with r²SCAN.", "By direction, the solution came to 1.70 W/(m K) along a, 1.58 along b and 1.59 along c.", "The heat capacity is 3.28 MJ/(m³ K). In displacements as large as classical thermal motion's, the cubic forces are 29% of the harmonic ones. The strongest bonds set that figure, which says little of a loosely held atom. Over all the modes, most of which carry little heat, the phonons' widths are on average 9.2% of their frequencies, and would be 4.7% without four-phonon scattering. Four-phonon collisions make 24% of the scattering of those that carry the heat.", "Half of the heat is carried by phonons below 66 cm⁻¹, and nine tenths below 413, in a spectrum that reaches 776 and whose widest gap runs from 725 to 771. Half is carried by free paths of over 5.7 nm, in modes that hold 0.69% of the heat capacity. Half is carried by phonons that are faster than 2.8 km/s, and half by those that live longer than 2.1 ps. These medians follow whichever modes still carry the heat, so more scattering can raise them.", "By frequency, in steps of 100 cm⁻¹ from zero, the shares of the heat are 68, 13, 7, 2, 2, 3 and 5%. By branch, counted from the lowest at each wavevector, the first 6 carry 13, 31, 23, 6, 2 and 2%, and the other 30 together 24%.", "These are the 8 modes with the largest shares of the heat on this mesh of 810 wavevectors, each with its number of equivalent wavevectors, its frequency, speed and lifetime, and their joint share: branch 3 at q = (0, 1/5, 0), ×2, 37 cm⁻¹, 5.2 km/s, 12 ps, 3.8%; branch 3 at q = (0, 0, 1/9), ×2, 38 cm⁻¹, 5.2 km/s, 10 ps, 3.1%; branch 2 at q = (1/9, 1/5, 0), ×4, 33 cm⁻¹, 3.3 km/s, 14 ps, 3.0%; branch 2 at q = (0, 1/5, 1/9), ×4, 35 cm⁻¹, 3.4 km/s, 13 ps, 3.0%; branch 1 at q = (1/9, 0, −1/9), ×2, 24 cm⁻¹, 3.1 km/s, 26 ps, 3.0%; branch 3 at q = (1/9, 1/5, −1/9), ×4, 53 cm⁻¹, 4.7 km/s, 6.2 ps, 2.7%; branch 2 at q = (1/9, 0, −1/9), ×2, 27 cm⁻¹, 3.3 km/s, 20 ps, 2.5%; branch 2 at q = (0, 1/5, 0), ×2, 22 cm⁻¹, 3.2 km/s, 19 ps, 2.3%. The modes nearest Γ also stand for the longer waves that the mesh misses, so their shares, and those of the lowest frequencies, depend on the mesh. The four-phonon rates are sampled at random, so the lifetime and share of a mode that is scattered mostly that way can be far off.", "It would be 41% higher without four-phonon scattering, the same with one isotope of each element, and the same by relaxation times, which treat every collision as resisting the flow. Tunnelling between modes gives 30% of it, or 0.49 W/(m K), which is left out of the shares of the heat above. Our own correction for the longest sound waves, which phono3py's mesh samples poorly, gives 10% of the conductivity. In grains of 100 nm, whose walls scatter every phonon, it is 1.45 W/(m K), or 90% as much. That includes 0.49 W/(m K) of tunnelling, which was calculated again with the walls' scattering added to the modes' widths. Of the heat in those grains, tunnelling aside, half is carried below 78 cm⁻¹ and nine tenths below 457, and the lowest three branches carry 61%. With tunnelling, the conductivity within such a grain is 1.53 W/(m K) along a, 1.39 along b and 1.42 along c. Tunnelling isn't calculated again for the mean values without four-phonon scattering and with one isotope of each element, but is held at 0.49 W/(m K).", "By the fitted force constants, the lowest optical mode at Γ is 65 cm⁻¹, with 90% of its kinetic energy on Na (85% on Na1); and the lowest mode of the waves that double the cell, at the zone-boundary point q = (1, 0, 0) ≡ (0, 1, 0), is 59 cm⁻¹, with 71% of its kinetic energy on Na (59% on Na1 and 10% on Na2) and 20% on Re. A mode can be low because its atoms are heavy, so these shares needn't show which atom is held most loosely.", "At 600 K its phonons are strongly damped. Heat then also shifts their frequencies, which is left out, and can change the value by a third or more.", "A separate calculation of its harmonic spectrum, by frozen waves, found no imaginary mode at its own wavevectors."]}, "run_times": {"this_property": ["Drawing of randomly displaced supercells: 2 s on 4 vCPUs (AMD EPYC).", "r²SCAN single point, 80 runs: from 9 s (36 atoms, 2×2×2 k-mesh) to 21 s (48 atoms, 9 k-points) on 4 vCPUs (AMD EPYC), summing to 19 min.", "r²SCAN single point, 42 runs: from 7 s (48 atoms, 12 k-points) to 14 s (60 atoms, 2×2×2 k-mesh) on 16 vCPUs (AMD EPYC), summing to 6.3 min.", "r²SCAN DFPT permittivity and Born charges with their ground state (12 atoms, 5×5×5 k-mesh, further k-points of its own for the field's response): 13 s on 16 vCPUs (AMD EPYC).", "phono3py and FourPhonon, phonon Boltzmann transport with three-phonon scattering and randomly sampled four-phonon processes, after a fit of force constants to given forces (12 atoms, 810 three-phonon q-points): 8.4 min on 16 vCPUs (AMD EPYC).", "Together these used 5.3 vCPU-hours."]}}